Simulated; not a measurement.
{"formula": "Sc2W4Ge3C3", "space_group": "C2/c", "property": "relaxed structure and formation energy", "method": {"name": "r²SCAN", "program": "our DFT code", "known_error": "On alloys and other crystals with few anions or none in our tests, it missed measured formation enthalpies by 0.05 eV per atom and volumes by 1.5% on average. Its competing phases and elements may have used any of our builds. Put on one zero, their energies agreed within 0.13 meV per atom in nine of ten, but about one magnetic run in fifty ended in another state."}, "notes": ["A learned potential took the relaxation's first steps, and DFT finished it. No distortion of lower symmetry was looked for, except any that an order of spins or orbitals brings, so the crystal may be unstable against one.", "The values with spin–orbit coupling rest on a further run, with no atom moved. All the others leave it out. In our tests on six compounds, our DFT code and VASP differed by 0.01 eV per atom on average in the coupling's effect on the formation energy.", "The hull is built from a list of measured and predicted phases of these elements, in the same method. Most of those were relaxed by a learned potential and then loosely by DFT, which in a few left the potential's cell as it was.", "In our tests the cohesive energies of 22 transition metals missed by 0.4 eV per atom on average, and a compound carries its elements' errors in proportion.", "The states at the Fermi level are averaged over about 0.1 eV.", "A label such as W1 counts that element's sites, in the structure's order.", "The formation energy is relative to hcp Sc (ferromagnetic in r²SCAN, unlike the real metal; the moments lower that metal by about 40 meV per Sc atom), bcc W, diamond Ge and graphite.", "Our list of phases has no other structure of this formula, so none was compared."], "structure": {"cell": {"a": 9.497, "b": 5.527, "c": 13.173, "beta": 104.03}, "sites": [["Sc", "8f", 0.0455, 0.081, 0.8931], ["W", "8f", 0.1098, 0.4087, 0.0817], ["W", "8f", 0.2265, 0.4219, 0.4183], ["Ge", "4e", 0, 0.5323, 0.25], ["Ge", "8f", 0.1923, 0.107, 0.2497], ["C", "4c", 0.25, 0.25, 0], ["C", "8f", 0.0838, 0.2497, 0.5001]], "relaxed_in": "r²SCAN", "before_relaxation": {"source": "a calculated one from the Open Quantum Materials Database", "space_group": "C2/c", "cell": {"a": 9.514, "b": 5.523, "c": 13.325, "beta": 103.8}, "sites": [["Sc", "8f", 0.0465, 0.0816, 0.8944], ["W", "8f", 0.1096, 0.4088, 0.0822], ["W", "8f", 0.2267, 0.4213, 0.4177], ["Ge", "4e", 0, 0.5332, 0.25], ["Ge", "8f", 0.1897, 0.1027, 0.2496], ["C", "4c", 0.25, 0.25, 0], ["C", "8f", 0.084, 0.2503, 0.5002]]}}, "values": {"formation_energy_eV_per_atom": -0.278, "energy_above_hull_meV_per_atom": 109, "cohesive_energy_eV_per_atom": 6.48, "band_gap_eV": 0.0, "states_at_fermi_level_per_eV_per_atom": 0.43, "unenhanced_sommerfeld_coefficient_mJ_per_K2_per_mol_of_atoms": 1.0, "density_g_per_cm3": 10.69, "volume_Å3_per_atom": 13.98, "magnetic_order": "none", "formation_energy_with_spin_orbit_eV_per_atom": -0.262, "band_gap_with_spin_orbit_eV": 0.0, "states_at_fermi_level_with_spin_orbit_per_eV_per_atom": 0.44, "dimensions_of_bonding": 3, "is_polar": false, "nearest_neighbours_Å": {"W–C": 2.09, "Sc–C": 2.28, "W–Ge": 2.71}, "neighbours": {"Sc": "3 C (2 at 2.28 and 1 at 2.30 Å), 3 Ge (1 at 2.77, 1 at 2.80 and 1 at 2.81 Å), 8 W at 3.00 to 3.24 Å and 1 Sc at 3.27 Å", "W1 and W2": "3 C at 2.09 to 2.16 Å, 3 Ge at 2.71 to 2.78 Å, 5 W at 2.80 to 3.23 Å and 4 Sc at 3.00 to 3.24 Å", "Ge1 and Ge2": "4 W at 2.71 to 2.78 Å, 2 Sc at 2.77 to 2.81 Å and 4 Ge at 2.95 to 2.98 Å", "C1": "4 W (2 at 2.09 and 2 at 2.10 Å) and 2 Sc at 2.30 Å [CW₄Sc₂ octahedron, angles 84 to 96°]", "C2": "4 W (2 at 2.09, 1 at 2.15 and 1 at 2.16 Å) and 2 Sc at 2.28 Å [CW₄Sc₂ octahedron, angles 81 to 99°]"}, "lowest_mixture_of_other_formulas": [{"formula": "WC", "space_group": "P-6m2", "share_of_atoms": 0.5, "formation_energy_eV_per_atom": -0.177, "structure_is_from": "the Materials Project"}, {"formula": "ScGe", "space_group": "Cmcm", "share_of_atoms": 0.333, "formation_energy_eV_per_atom": -0.895, "structure_is_from": "the Materials Project"}, {"formula": "Ge", "share_of_atoms": 0.083}, {"formula": "W", "share_of_atoms": 0.083}], "energy_above_that_mixture_meV_per_atom": 109}, "notes_on_the_results": {"notes": ["Through its 3 C, Sc shares edges with 1 Sc and 2 W, and corners with 1 Sc (Sc–C–Sc 180°) and 8 W. Through its 3 C, each W shares edges with 1 Sc and 2 W, and corners with 4 Sc and 5 W (W–C–W 96 to 180°). That count leaves out Ge.", "No lower state came from starting with parallel or opposed spins."]}, "run_times": {"relaxation_and_ground_state": ["The learned potential PET-MAD, first guess at the structure, which DFT may not use (24 atoms): 14 s on 4 vCPUs (Intel Xeon).", "Our DFT code, r²SCAN single point, 12 runs: from 18 s (24 atoms, 96 k-points, light settings) to 53 s (24 atoms, 96 k-points, spin-polarised, light settings) on 16 vCPUs (Intel Xeon), summing to 6.5 min.", "Our DFT code, r²SCAN relaxation (24 atoms, 120 k-points, 7 steps): 46 s on 16 vCPUs (Intel Xeon).", "Our DFT code, r²SCAN single point with band energies (24 atoms, 147 k-points, bands at 194 k-points): 81 s on 16 vCPUs (Intel Xeon).", "Our DFT code, r²SCAN single point with density of states (24 atoms, 54 k-points, 432-point k-mesh for the density of states): 38 s on 16 vCPUs (Intel Xeon).", "Our DFT code, r²SCAN+SOC single point with density of states (24 atoms, 54 k-points, 432-point k-mesh for the density of states): 2.3 min on 16 vCPUs (Intel Xeon).", "Together these used 3.1 vCPU-hours."]}}